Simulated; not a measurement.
{"formula": "ZnGaON", "space_group": "P1", "property": "plasma frequency and Fermi velocity", "method": {"name": "r²SCAN", "program": "The DFT code and BoltzTraP2 26.3.1", "known_error": "In our tests on 28 metals, its plasma frequencies missed the measured ones by 13% in the median and were mostly too high, most of all in the magnets Fe and FeSn, at 1.7 and 2.6 times the measured."}, "notes": ["BoltzTraP2 interpolated the bands from 788 irreducible k-points. The sums over the Fermi surface are at 300 K, without spin–orbit coupling. The plasma frequency is Drude's, unscreened. All electrons are taken to have one mean free path λ, which isn't calculated. Correlations that make electrons heavier are left out."], "caution": "Some of these results are doubtful; see the notes after them.", "values": {"plasma_frequency_eV": 0.43, "rms_fermi_velocity_1e5_m_per_s": 1.9, "resistivity_times_mean_free_path_1e-16_ohm_m2": 587, "lowest_plasma_frequency_eV": 0.36, "highest_plasma_frequency_eV": 0.52, "resistivity_times_mean_free_path_along_best_axis_1e-16_ohm_m2": 377, "resistivity_times_mean_free_path_along_worst_axis_1e-16_ohm_m2": null}, "structure": {"cell": {"a": 6.443, "b": 6.447, "c": 10.402, "alpha": 89.97, "beta": 89.87, "gamma": 60.15}, "sites": [["Zn", "1a", 0, 0, 0], ["Zn", "1a", 0.01, 0.495, 0.0006], ["Zn", "1a", 0.1656, 0.6671, 0.7613], ["Zn", "1a", 0.1763, 0.1584, 0.7565], ["Zn", "1a", 0.504, 0.4891, 0.5204], ["Zn", "1a", 0.515, 0.4848, 0.0039], ["Zn", "1a", 0.6721, 0.6709, 0.2674], ["Zn", "1a", 0.68, 0.6665, 0.7565], ["Ga", "1a", 0.0067, 0.9952, 0.5211], ["Ga", "1a", 0.0177, 0.4921, 0.526], ["Ga", "1a", 0.1774, 0.6577, 0.2727], ["Ga", "1a", 0.1878, 0.1572, 0.2701], ["Ga", "1a", 0.508, 0.0033, 0.5213], ["Ga", "1a", 0.5133, 0.0011, 0.0144], ["Ga", "1a", 0.6698, 0.1567, 0.2716], ["Ga", "1a", 0.6798, 0.1506, 0.7629], ["O", "1a", 0.0117, 0.9937, 0.2117], ["O", "1a", 0.023, 0.4868, 0.2086], ["O", "1a", 0.1789, 0.663, 0.9648], ["O", "1a", 0.1894, 0.1532, 0.9664], ["O", "1a", 0.5035, 0.4884, 0.2121], ["O", "1a", 0.5154, 0.482, 0.7115], ["O", "1a", 0.6671, 0.6758, 0.9656], ["O", "1a", 0.6828, 0.6664, 0.4582], ["N", "1a", 0.0003, 0.9994, 0.7027], ["N", "1a", 0.0106, 0.4914, 0.7051], ["N", "1a", 0.1664, 0.6671, 0.4521], ["N", "1a", 0.1753, 0.1617, 0.452], ["N", "1a", 0.5058, 0.0029, 0.201], ["N", "1a", 0.5109, 0.9991, 0.701], ["N", "1a", 0.6705, 0.157, 0.9498], ["N", "1a", 0.6819, 0.1536, 0.4511]], "relaxed_in": "r²SCAN", "starting_structure": "a calculated one from the Open Quantum Materials Database"}, "ground_state": {"method": "r²SCAN", "program": "dft", "energy_above_hull_meV_per_atom": 91, "magnetic_order": "none"}, "notes_on_the_results": {"notes": ["The plasma frequency is 0.52 eV at 15° from b, 0.40 at 15° from the normal to the bc plane and 0.36 along c, with a root mean square of 0.43. On their own k-mesh, these sums have 0.023 states per eV and atom at the Fermi level.", "The resistivity times λ is 377 × 10⁻¹⁶ Ω m² at 15° from b, 642 at 15° from the normal to the bc plane and 1100 along c, with a harmonic mean of 587. A product of over 999 isn't given as a value, since it is only rough, and the k-mesh's noise can make it far too low.", "In this method it has few carriers, whose number rests on a slight overlap of the bands, so these figures are only rough.", "The remaining notes are on the crystal's structure and ground state.", "The crystal lies 91 meV per atom above another structure of this formula, one from our own calculations in space group P3m1.", "The ground state's bands, in r²SCAN, touch or overlap only slightly, and that functional can close a real gap."]}, "run_times": {"this_property": ["r²SCAN single point with band energies, 5 runs (32 atoms, 120 k-points): from 65 s (bands at 99 k-points) to 4.0 min (bands at 788 k-points) on 16 vCPUs (AMD EPYC), summing to 12 min.", "BoltzTraP2, band interpolation and Boltzmann transport, 3 runs (32 atoms, 3 bands): from 2 s (99 irreducible k-points) to 3 s (788 irreducible k-points) on 4 vCPUs (AMD EPYC), summing to 7 s.", "Together these used 3.3 vCPU-hours."]}}